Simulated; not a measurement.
{"formula": "Sr3MoN4", "space_group": "Pmn2_1", "property": "relaxed structure and formation energy", "method": {"name": "r²SCAN", "program": "dft", "known_error": "On compounds other than oxides and halides in our tests, it missed measured formation enthalpies by 0.06 eV per atom and volumes by 1.6% on average. Its competing phases and elements may have used any of our builds. Put on one zero, their energies agreed within 0.13 meV per atom in nine of ten, but about one magnetic run in fifty ended in another state."}, "notes": ["A learned potential took the relaxation's first steps, and DFT finished it. No distortion of lower symmetry was looked for, except any that an order of spins or orbitals brings, so the crystal may be unstable against one.", "The hull is built from a list of measured and predicted phases of these elements, in the same method. Most of those were relaxed by a learned potential and then loosely by DFT, which in a few left the potential's cell as it was.", "In our tests the cohesive energies of 22 transition metals missed by 0.4 eV per atom on average, and a compound carries its elements' errors in proportion.", "A label such as Sr1 counts that element's sites, in the structure's order.", "The formation energy is relative to fcc Sr (ferromagnetic in r²SCAN, unlike the real metal; the moments lower that metal by about 8 meV per Sr atom), bcc Mo and N₂ molecules.", "The gap in r²SCAN is typically 20 to 30% too narrow, by our tests."], "structure": {"cell": {"a": 7.936, "b": 6.904, "c": 5.628}, "sites": [["Sr", "2a", 0, 0.1429, 0], ["Sr", "4b", 0.243, 0.3257, 0.4991], ["Mo", "2a", 0, 0.8208, 0.4624], ["N", "2a", 0, 0.0871, 0.5393], ["N", "2a", 0, 0.8157, 0.1368], ["N", "4b", 0.2021, 0.6922, 0.5465]], "relaxed_in": "r²SCAN", "before_relaxation": {"source": "a calculated one from the Alexandria database", "space_group": "Pmn2_1", "cell": {"a": 7.953, "b": 6.914, "c": 5.73}, "sites": [["Sr", "2a", 0, 0.1424, 0], ["Sr", "4b", 0.2438, 0.3258, 0.4989], ["Mo", "2a", 0, 0.8211, 0.4668], ["N", "2a", 0, 0.0889, 0.5463], ["N", "2a", 0, 0.8155, 0.1428], ["N", "4b", 0.2031, 0.692, 0.5536]]}}, "values": {"formation_energy_eV_per_atom": -1.065, "energy_above_hull_meV_per_atom": 59, "cohesive_energy_eV_per_atom": 4.84, "band_gap_eV": 2.51, "gap_is_direct": false, "least_direct_gap_eV": 2.63, "density_g_per_cm3": 4.47, "volume_Å3_per_atom": 19.27, "magnetic_order": "none", "dimensions_of_bonding": 3, "is_polar": true, "nearest_neighbours_Å": {"Mo–N": 1.83, "Sr–N": 2.39}, "neighbours": {"Sr1": "5 N (4 at 2.39 to 2.64 and 1 at 3.06 Å) [distorted SrN₅ trigonal bipyramid]", "Sr2": "5 N (4 at 2.39 to 2.59 and 1 at 3.11 Å)", "Mo": "4 N (1 at 1.83 and 3 at 1.89 Å) [MoN₄ tetrahedron, angles 104 to 116°]", "N1": "1 Mo at 1.89 Å and 4 Sr (2 at 2.55, 1 at 2.62 and 1 at 3.06 Å)", "N2": "1 Mo at 1.83 Å and 3 Sr at 2.39 Å", "N3": "1 Mo at 1.89 Å and 4 Sr (3 at 2.57 to 2.64 and 1 at 3.11 Å)"}, "shortest_distances_of_other_pairs_Å": {"Sr–Mo": 3.42, "Sr–Sr": 3.63}, "lowest_mixture_of_other_formulas": [{"formula": "Sr5Mo2N7", "space_group": "P-1", "share_of_atoms": 0.875, "formation_energy_eV_per_atom": -1.111, "structure_is_from": "the Materials Project"}, {"formula": "SrN", "space_group": "C2/m", "share_of_atoms": 0.125, "formation_energy_eV_per_atom": -0.679, "structure_is_from": "the Materials Project"}], "energy_above_that_mixture_meV_per_atom": -8}, "measured": ["Measured on Sr3MoN4 (C2/c): volume 18.70 Å³/atom (293 K, diffraction)."], "notes_on_the_results": {"notes": ["Through its 5 N, each Sr shares edges with 4 Sr and 1 Mo, and corners with 6 Sr (Sr–N–Sr 98 to 164°) and 3 Mo. Through its 4 N, Mo shares edges with 3 Sr, and corners with 9 Sr.", "The crystal lies 59 meV per atom above another structure of this formula, a measured one (COD 8101306) in space group C2/c. That structure has a formation energy of −1.124 eV per atom and 18.8 Å³ per atom, and is listed with 48 atoms in its primitive cell. On its own mesh of k-points, that structure's gap is 2.4 eV in r²SCAN.", "No moments survive from a start with parallel spins.", "The band gap is indirect, from the zone-boundary point k = (0, 0.5, 0) to a point near k = (0, 0.2, 0). At their nearest, the two edges' k-points lie 0.27 Å⁻¹ apart. The least direct gap lies at a point near k = (0, 0.3, 0). Here k is in the reciprocal axes of the conventional cell."]}, "run_times": {"relaxation_and_ground_state": ["The learned potential PET-MAD, first guess at the structure, which DFT may not use (16 atoms): 16 s on 4 vCPUs (Intel Xeon).", "r²SCAN single point, 2 runs (16 atoms): 11 s (36 k-points, spin-polarised) and 19 s (120 k-points) on 4 vCPUs (AMD EPYC).", "r²SCAN relaxation (16 atoms, 36 k-points, 5 steps): 18 s on 4 vCPUs (AMD EPYC).", "r²SCAN single point with band energies (16 atoms, 36 k-points, bands at 73 k-points): 12 s on 16 vCPUs (AMD EPYC).", "r²SCAN single point with band energies, 2 runs (16 atoms, 36 k-points): 9 s (bands at 8 k-points) and 15 s (bands at 28 k-points) on 4 vCPUs (AMD EPYC).", "Together these used 9.1 vCPU-minutes."]}}